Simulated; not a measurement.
{"formula": "SrCaAg2P2", "space_group": "P-3m1", "property": "quasiparticle band gap", "method": {"name": "G₀W₀ from r²SCAN with the DFT code's correction for the incomplete basis, without phonons or spin–orbit coupling, but for the values that name the coupling", "program": "The DFT code, with the basis correction from", "known_error": "In our tests on 29 compounds of Ag, G₀W₀ from r²SCAN with the basis correction and the self-energy's diagonal alone missed 16 measured band gaps by 0.2 eV on average (by 7% in the median) and by 0.4 at worst, and was too wide in 4 and too narrow in 12. It lay from 0.27 eV below to 0.70 eV above the 13 measured optical gaps, which excitons can lower, and differed from them by 9% in the median. Spin–orbit coupling was included in those tests."}, "notes": ["For the gap with spin–orbit coupling, each band edge is moved as the coupling moves it in r²SCAN."], "values": {"band_gap_eV": 0.97, "gap_type": "direct", "valence_top_at": "Γ", "conduction_bottom_at": "Γ", "least_direct_gap_eV": 0.97, "numerical_error_eV": 0.25, "quasiparticle_weight_at_valence_top": 0.75, "quasiparticle_weight_at_conduction_bottom": 0.76, "gap_between_the_same_states_in_r²SCAN_eV": 0.6, "gap_between_the_same_states_with_bare_exchange_eV": 5.9, "band_gap_with_spin_orbit_eV": 0.95, "least_direct_gap_with_spin_orbit_eV": 0.95}, "structure": {"cell": {"a": 4.366, "c": 8.008}, "sites": [["Sr", "1a", 0, 0, 0], ["Ca", "1b", 0, 0, 0.5], ["Ag", "2d", "1/3", "2/3", 0.2678], ["P", "2d", "1/3", "2/3", 0.7399]], "relaxed_in": "r²SCAN", "starting_structure": "a calculated one from the Open Quantum Materials Database"}, "ground_state": {"method": "r²SCAN", "program": "dft", "energy_above_hull_meV_per_atom": 11, "band_gap_eV": 0.54, "magnetic_order": "none"}, "notes_on_the_results": {"notes": ["In r²SCAN the conduction-band bottom lies elsewhere, at M. G₀W₀ puts the band there 0.17 eV above its own bottom.", "On 108 k-points, with the screening and the empty bands cut off at 100 eV, G₀W₀'s gap is an unconverged 0.71 eV between the final edge states. Extrapolating the mesh, from 72 and 108 points, changes that by +0.03 eV. The DFT code's own correction for the incomplete basis, taken from two further runs on that finer mesh, one without it and one with it and with the program's own choice of bands and screening cutoff, changes it by +0.22 eV. The numerical error is about ±0.25 eV, mostly from the basis. The basis's share of that error isn't measured for this crystal, but is taken as 40% of the correction, and at least 0.25 eV.", "The compact d levels of Ag converge very slowly with the basis in GW, so where they form a band edge, the gap rests on the DFT code's correction for that basis, and may be off by a few tenths of an eV.", "Spin–orbit coupling changes r²SCAN's gap by under 0.02 eV.", "As is usual, this G₀W₀ takes only the self-energy's diagonal, and linearises the quasiparticle equation. The weights Z are from the runs without the basis correction.", "The DFT code gives the quasiparticle levels and their correction for the basis, and our own scripts extrapolate them in k-points and interpolate them onto a denser mesh of k-points."]}, "run_times": {"this_property": ["G₀W₀@r²SCAN quasiparticle energies with their ground state (6 atoms, 72 k-points, 334 bands, 100 eV screening cutoff): 28 s on 4 vCPUs (Intel Xeon).", "G₀W₀@r²SCAN quasiparticle energies with their ground state (6 atoms, 108 k-points, 334 bands, 100 eV screening cutoff): 19 s on 16 vCPUs (Intel Xeon).", "r²SCAN single point with band energies (6 atoms, 196 k-points, bands at 20 k-points): 7 s on 4 vCPUs (Intel Xeon).", "G₀W₀@r²SCAN quasiparticle energies without the basis correction, with their ground state (6 atoms, 108 k-points, 334 bands, 100 eV screening cutoff): 66 s on 4 vCPUs (Intel Xeon).", "G₀W₀@r²SCAN quasiparticle energies with the basis correction, with their ground state (6 atoms, 108 k-points, 214 bands, 100 eV screening cutoff): 72 s on 4 vCPUs (Intel Xeon).", "r²SCAN+SOC single point with band energies (6 atoms, 144 k-points, with a search for the band edges over many further k-points): 7 s on 16 vCPUs (Intel Xeon).", "Together these used 18 vCPU-minutes."]}}